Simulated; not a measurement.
{"material": "Zn(0001) on MoSi₂(110) (molybdenum disilicide structure)", "family": "metal films on silicides and a germanide", "design": {"metal": "Zn(0001)", "substrate": "MoSi2(110)"}, "interface": "Zn(0001) on MoSi₂(110) (molybdenum disilicide structure)", "metal_structure": "hcp", "model": "A clean film on a clean face, at 0 K. It is strained to a common cell with at least six of its atoms to a layer, and never to a smaller one or a multiple of that, even where the two lattices match, so it usually meets the face at many different sites. The work of adhesion is the work to part them, or twice the metal's surface energy if that is less. The contact angle follows from it by the Young–Dupré equation.", "method": "r²SCAN+rVV10 with PAW at 450 eV, in the DFT code. The learned potential PET-MAD searched for the face's reconstruction and the film's placing, and DFT relaxed the lowest that it found, with the ceramic's lower half held and the film's outer layers rigid. There is no dipole correction. Each material's crystal and surface energy, and an insulator's band edges, were calculated once beforehand, and aren't among this design's timed runs.", "check_against_measurements": {"summary": "No measurement of wetting was found for these crystals, so the values are unchecked. On insulating oxides and halides, the same method's changes were 0.73 J/m² off, against 0.84 for predicting none.", "properties": {}}, "known_limit": "The work to part is the strained film's, while the metal's surface energy is the unstrained one. The contact angle, the cap on the work of adhesion and any interface energy therefore mix the two, and may be biased where the strain changes the film's area by over 5%, as it does in this cell. The size of that bias wasn't calculated.", "work_of_adhesion_J_per_m2": 1.15, "work_to_part_J_per_m2": 2.0, "work_to_part_before_sides_relax_J_per_m2": 2.59, "work_to_part_by_PET_MAD_J_per_m2": 1.67, "given_back_as_sides_relax_J_per_m2": {"film": 0.51, "ceramic": 0.08}, "contact_angle_degrees": 0, "metal_surface_energy_J_per_m2": 0.58, "ceramic_surface_energy_mean_of_both_faces_J_per_m2": 2.56, "first_layer_above_highest_ceramic_atom_angstrom": 2.37, "first_layer_to_nearest_ceramic_atom": {"Zn–Mo": {"least_angstrom": 2.65, "mean_angstrom": 3.03, "film_atoms": 13, "film_atoms_near_the_least": 9, "near_means_within_angstrom": 0.35}, "Zn–Si": {"least_angstrom": 2.43, "mean_angstrom": 2.83, "film_atoms": 13, "film_atoms_near_the_least": 9, "near_means_within_angstrom": 0.35}}, "in_the_top_angstrom_of_a_cell_of_the_bare_face": "2 Si and 1 Mo", "area_angstrom2": 70.6, "film_principal_strains": [-0.0419, -0.0443], "angle_as_laid_between_film_shortest_in_plane_bond_and_face_shortest_repeat_degrees": 13.9, "k_mesh": [3, 3, 1], "crystals": ["MoSi₂ is indexed in I4/mmm, with a = 3.197 Å, c = 7.811 Å, as DFT relaxed it. It started from the Crystallography Open Database's entry 1010282, which PET-MAD relaxed first."], "structure_relaxed_by_PET_MAD": {"cell_angstrom": [[9.025, 0.0, 0.0], [4.496, 7.826, 0.0], [0.0, 0.0, 28.158]], "elements": ["Mo", "Mo", "Mo", "Mo", "Si", "Si", "Si", "Si", "Si", "Si", "Si", "Si", "Mo", "Mo", "Mo", "Mo", "Si", "Si", "Si", "Si", "Si", "Si", "Si", "Si", "Mo", "Mo", "Mo", "Mo", "Si", "Si", "Si", "Si", "Si", "Si", "Si", "Si", "Mo", "Mo", "Mo", "Mo", "Si", "Si", "Si", "Si", "Si", "Si", "Si", "Si", "Zn", "Zn", "Zn", "Zn", "Zn", "Zn", "Zn", "Zn", "Zn", "Zn", "Zn", "Zn", "Zn", "Zn", "Zn", "Zn", "Zn", "Zn", "Zn", "Zn", "Zn", "Zn", "Zn", "Zn", "Zn", "Zn", "Zn", "Zn", "Zn", "Zn", "Zn", "Zn", "Zn", "Zn", "Zn", "Zn", "Zn", "Zn", "Zn", "Zn", "Zn", "Zn", "Zn", "Zn", "Zn", "Zn", "Zn", "Zn", "Zn", "Zn", "Zn", "Zn"], "positions_angstrom": [[3.382, 1.956, 5.577], [5.63, 5.869, 5.577], [7.895, 1.956, 5.577], [10.143, 5.869, 5.577], [5.65, 3.269, 5.5], [7.898, 7.182, 5.5], [10.162, 3.269, 5.5], [12.411, 7.182, 5.5], [1.112, 0.644, 5.5], [3.36, 4.557, 5.5], [5.624, 0.644, 5.5], [7.873, 4.557, 5.5], [0.0, 0.0, 7.746], [2.248, 3.913, 7.746], [4.513, 0.0, 7.746], [6.761, 3.913, 7.746], [2.266, 1.312, 7.746], [4.515, 5.224, 7.746], [6.779, 1.312, 7.746], [9.027, 5.224, 7.746], [4.494, 2.601, 7.746], [6.742, 6.514, 7.746], [9.007, 2.601, 7.746], [11.255, 6.514, 7.746], [3.379, 1.953, 10.011], [5.624, 5.873, 10.016], [7.892, 1.955, 10.028], [10.142, 5.873, 10.027], [5.642, 3.266, 9.989], [7.904, 7.187, 10.01], [10.163, 3.27, 10.033], [12.408, 7.187, 9.994], [1.106, 0.644, 9.985], [3.355, 4.555, 10.014], [5.623, 0.644, 10.033], [7.875, 4.555, 9.983], [4.502, 7.815, 12.228], [2.242, 3.894, 12.267], [9.015, 7.831, 12.269], [6.756, 3.927, 12.182], [2.229, 1.297, 12.165], [4.515, 5.203, 12.25], [6.76, 1.357, 12.278], [9.018, 5.186, 12.205], [4.506, 2.609, 12.222], [6.759, 6.505, 12.209], [8.999, 2.581, 12.312], [11.284, 6.53, 12.208], [10.228, 5.872, 14.454], [12.767, 6.434, 14.548], [13.419, 8.937, 14.773], [14.222, 11.307, 14.718], [15.256, 7.384, 14.54], [16.568, 9.757, 14.387], [16.534, 12.01, 15.566], [17.554, 7.656, 15.574], [18.506, 10.152, 15.879], [18.872, 12.353, 14.596], [19.861, 8.278, 14.629], [20.697, 10.684, 14.615], [16.799, 5.349, 14.532], [15.176, 12.375, 17.831], [13.166, 5.224, 17.848], [13.707, 7.626, 17.662], [14.546, 9.964, 16.991], [15.534, 5.78, 16.874], [16.147, 8.139, 17.89], [16.902, 10.555, 17.918], [17.926, 6.3, 17.837], [18.745, 8.668, 17.957], [19.432, 11.231, 17.981], [11.336, 6.849, 16.877], [11.982, 9.417, 16.972], [21.815, 11.702, 17.844], [10.361, 5.944, 20.288], [12.789, 6.545, 20.288], [13.478, 8.953, 20.288], [14.168, 11.361, 20.288], [15.218, 7.147, 20.288], [15.907, 9.555, 20.288], [16.596, 11.963, 20.288], [17.646, 7.749, 20.288], [18.336, 10.157, 20.288], [19.025, 12.565, 20.288], [20.075, 8.351, 20.288], [20.764, 10.759, 20.288], [16.957, 5.342, 20.288], [15.207, 12.364, 22.658], [13.139, 5.141, 22.658], [13.828, 7.549, 22.658], [14.518, 9.957, 22.658], [15.568, 5.743, 22.658], [16.257, 8.151, 22.658], [16.946, 10.559, 22.658], [17.996, 6.345, 22.658], [18.686, 8.753, 22.658], [19.375, 11.16, 22.658], [11.4, 6.947, 22.658], [12.089, 9.355, 22.658], [21.803, 11.762, 22.658]]}, "structure_relaxed_by_DFT": {"cell_angstrom": [[9.025, 0.0, 0.0], [4.496, 7.826, 0.0], [0.0, 0.0, 28.158]], "elements": ["Mo", "Mo", "Mo", "Mo", "Si", "Si", "Si", "Si", "Si", "Si", "Si", "Si", "Mo", "Mo", "Mo", "Mo", "Si", "Si", "Si", "Si", "Si", "Si", "Si", "Si", "Mo", "Mo", "Mo", "Mo", "Si", "Si", "Si", "Si", "Si", "Si", "Si", "Si", "Mo", "Mo", "Mo", "Mo", "Si", "Si", "Si", "Si", "Si", "Si", "Si", "Si", "Zn", "Zn", "Zn", "Zn", "Zn", "Zn", "Zn", "Zn", "Zn", "Zn", "Zn", "Zn", "Zn", "Zn", "Zn", "Zn", "Zn", "Zn", "Zn", "Zn", "Zn", "Zn", "Zn", "Zn", "Zn", "Zn", "Zn", "Zn", "Zn", "Zn", "Zn", "Zn", "Zn", "Zn", "Zn", "Zn", "Zn", "Zn", "Zn", "Zn", "Zn", "Zn", "Zn", "Zn", "Zn", "Zn", "Zn", "Zn", "Zn", "Zn", "Zn", "Zn"], "positions_angstrom": [[3.382, 1.956, 5.577], [5.63, 5.869, 5.577], [7.895, 1.956, 5.577], [10.143, 5.869, 5.577], [5.65, 3.269, 5.5], [7.898, 7.182, 5.5], [10.162, 3.269, 5.5], [12.411, 7.182, 5.5], [1.112, 0.644, 5.5], [3.36, 4.557, 5.5], [5.624, 0.644, 5.5], [7.873, 4.557, 5.5], [0.0, 0.0, 7.746], [2.248, 3.913, 7.746], [4.513, 0.0, 7.746], [6.761, 3.913, 7.746], [2.266, 1.312, 7.746], [4.515, 5.224, 7.746], [6.779, 1.312, 7.746], [9.027, 5.224, 7.746], [4.494, 2.601, 7.746], [6.742, 6.514, 7.746], [9.007, 2.601, 7.746], [11.255, 6.514, 7.746], [3.378, 1.95, 10.01], [5.616, 5.875, 10.0], [7.887, 1.951, 10.012], [10.136, 5.876, 10.01], [5.631, 3.269, 9.996], [7.902, 7.185, 10.03], [10.151, 3.263, 10.048], [12.403, 7.182, 10.002], [1.104, 0.641, 9.994], [3.353, 4.554, 10.027], [5.618, 0.645, 10.047], [7.873, 4.557, 9.985], [4.494, 7.812, 12.211], [2.23, 3.899, 12.25], [9.002, 7.829, 12.316], [6.754, 3.932, 12.152], [2.2, 1.313, 12.177], [4.499, 5.194, 12.291], [6.746, 1.369, 12.26], [9.016, 5.164, 12.198], [4.507, 2.622, 12.244], [6.756, 6.485, 12.197], [8.986, 2.588, 12.378], [11.292, 6.52, 12.21], [10.293, 5.848, 14.379], [12.898, 6.45, 14.526], [13.545, 8.948, 14.75], [14.338, 11.296, 14.692], [15.458, 7.543, 14.389], [16.65, 9.792, 14.324], [16.647, 12.047, 15.421], [17.714, 7.668, 15.465], [18.622, 10.142, 15.77], [19.01, 12.406, 14.573], [20.046, 8.22, 14.5], [20.831, 10.685, 14.514], [16.871, 5.415, 14.464], [15.212, 12.366, 17.692], [13.2, 5.231, 17.759], [13.722, 7.639, 17.683], [14.577, 9.955, 17.001], [15.575, 5.824, 16.804], [16.193, 8.139, 17.785], [16.951, 10.56, 17.814], [17.959, 6.301, 17.765], [18.77, 8.673, 17.888], [19.463, 11.257, 17.901], [11.355, 6.849, 16.811], [12.004, 9.408, 16.887], [21.843, 11.708, 17.761], [10.366, 5.949, 20.235], [12.794, 6.551, 20.235], [13.483, 8.959, 20.235], [14.172, 11.367, 20.235], [15.223, 7.153, 20.235], [15.912, 9.561, 20.235], [16.601, 11.968, 20.235], [17.651, 7.755, 20.235], [18.34, 10.163, 20.235], [19.03, 12.57, 20.235], [20.08, 8.357, 20.235], [20.769, 10.765, 20.235], [16.962, 5.347, 20.235], [15.212, 12.37, 22.605], [13.144, 5.146, 22.605], [13.833, 7.554, 22.605], [14.523, 9.962, 22.605], [15.573, 5.748, 22.605], [16.262, 8.156, 22.605], [16.951, 10.564, 22.605], [18.001, 6.35, 22.605], [18.691, 8.758, 22.605], [19.38, 11.166, 22.605], [11.405, 6.952, 22.605], [12.094, 9.36, 22.605], [21.808, 11.768, 22.605]]}, "work_of_adhesion_is_capped": "The calculated work to part is larger than the metal's own work of cohesion, so the work of adhesion is the latter. The work to part is the interface's, and a margin of under about 0.1 J/m² doesn't settle which would break first.", "run_times": ["search of a film's placings with PET-MAD (100 atoms): 109 s on 16 vCPUs (Intel Xeon).", "r²SCAN+rVV10 relaxation of a slab, 5 runs (48 to 100 atoms): 31 to 361 s each on 16 vCPUs (AMD EPYC, Intel Xeon)."]}